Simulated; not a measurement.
{"formula": "Ra2Si5N8", "space_group": "Pmn2_1", "property": "electric field gradients and quadrupole couplings", "method": {"name": "r²SCAN", "program": "dft", "known_error": "In our tests on 74 crystals, 83 quadrupole couplings of various elements lay typically 10% from the measured ones, and within 25% four times in five, though small ones can be far off."}, "notes": ["The gradients are for atoms at rest. Vzz is the tensor's principal value of largest size. A coupling is the size of eQVzz/h, for the isotope's tabulated quadrupole moment Q (Stone, IAEA, INDC(NDS)-0833, 2021). A site's number counts its element's sites in the structure's order.", "We haven't compared a gradient at Ra1 and Ra2 with measurement, so the known error doesn't cover it.", "The values leave out spin–orbit coupling.", "The remaining notes are on the crystal's structure and ground state.", "Nearly all the compounds of Ra from which the hull is built are copies of like elements' compounds, so a missing competing phase is likelier than usual.", "The gap in r²SCAN is typically 20 to 30% too narrow, by our tests."], "caution": "Some of these results are doubtful; see the notes after them.", "values": {"sites": {"Ra1": {"Vzz_1e21_V_per_m2": 40.7, "asymmetry": 0.33}, "Ra2": {"Vzz_1e21_V_per_m2": 42.6, "asymmetry": 0.59}, "Si1": {"Vzz_1e21_V_per_m2": -3.92, "asymmetry": 0.33}, "Si2": {"Vzz_1e21_V_per_m2": -3.95, "asymmetry": 0.21}, "Si3": {"Vzz_1e21_V_per_m2": -1.58, "asymmetry": 0.1}, "Si4": {"Vzz_1e21_V_per_m2": -3.29, "asymmetry": 0.22}, "N1": {"Vzz_1e21_V_per_m2": -4.65, "asymmetry": 0.01, "Vzz_axis": "at 81° to its shortest bond (to Si)", "isotope": "14N", "quadrupole_coupling_size_MHz": 2.3, "highest_NQR_line_MHz": 1.73}, "N2": {"Vzz_1e21_V_per_m2": -4.37, "asymmetry": 0.15, "Vzz_axis": "at 79° to its shortest bond (to Si)", "isotope": "14N", "quadrupole_coupling_size_MHz": 2.16, "highest_NQR_line_MHz": 1.7}, "N3": {"Vzz_1e21_V_per_m2": 3.13, "asymmetry": 0.21, "Vzz_axis": "at 14° to its shortest bond (to Si)", "isotope": "14N", "quadrupole_coupling_size_MHz": 1.54, "highest_NQR_line_MHz": 1.24}, "N4": {"Vzz_1e21_V_per_m2": 2.59, "asymmetry": 0.4, "Vzz_axis": "at 21° to its shortest bond (to Si)", "isotope": "14N", "quadrupole_coupling_size_MHz": 1.28, "highest_NQR_line_MHz": 1.09}, "N5": {"Vzz_1e21_V_per_m2": 2.87, "asymmetry": 0.81, "Vzz_axis": "at 16° to its shortest bond (to Si)", "isotope": "14N", "quadrupole_coupling_size_MHz": 1.42, "highest_NQR_line_MHz": 1.35}, "N6": {"Vzz_1e21_V_per_m2": -4.6, "asymmetry": 0.24, "Vzz_axis": "at 90° to its shortest bond (to Si)", "isotope": "14N", "quadrupole_coupling_size_MHz": 2.27, "highest_NQR_line_MHz": 1.84}}}, "structure": {"cell": {"a": 5.835, "b": 7.031, "c": 9.448}, "sites": [["Ra", "2a", 0, 0.1208, 0], ["Ra", "2a", 0, 0.1483, 0.3683], ["Si", "2a", 0, 0.5806, 0.9057], ["Si", "2a", 0, 0.6007, 0.4719], ["Si", "2a", 0, 0.9482, 0.6892], ["Si", "4b", 0.2501, 0.3372, 0.6886], ["N", "2a", 0, 0.4272, 0.6049], ["N", "2a", 0, 0.5853, 0.096], ["N", "2a", 0, 0.7983, 0.8343], ["N", "2a", 0, 0.8227, 0.5335], ["N", "4b", 0.234, 0.0978, 0.6971], ["N", "4b", 0.2459, 0.5535, 0.361]], "relaxed_in": "r²SCAN", "starting_structure": "a guess, made by putting other elements into another crystal's structure, with its cell estimated from like compounds, by learned potentials and a fit to DFT's volumes"}, "ground_state": {"method": "r²SCAN", "program": "dft", "energy_above_hull_meV_per_atom": 13, "magnetic_order": "none"}, "notes_on_the_results": {"notes": ["By Löwdin's projections, N1's p orbital along the axis of Vzz holds 1.67 electrons, and the two across it 1.45 each on average; N2's p orbital along the axis of Vzz holds 1.66 electrons, and the two across it 1.44 each on average; N6's p orbital along the axis of Vzz holds 1.66 electrons, and the two across it 1.44 each on average. These counts move charge from anions to cations, so they compare only between sites with like neighbours, and to about 0.03 electron. In our tests such counts followed large changes of a gradient, but not always those of about 10%.", "Where the asymmetry is near 1, Vzz's sign and axis say little."]}, "run_times": {"this_property": ["r²SCAN single point with electric field gradients (30 atoms, 96 k-points): 34 s on 16 vCPUs (Intel Xeon).", "r²SCAN single point (30 atoms, 96 k-points): 31 s on 16 vCPUs (Intel Xeon).", "Together these used 17 vCPU-minutes."]}}